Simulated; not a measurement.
{"formula": "LiBaAlAs2", "space_group": "C2/m", "property": "relaxed structure and formation energy", "method": {"name": "r²SCAN", "program": "dft", "known_error": "On compounds other than oxides and halides in our tests, it missed measured formation enthalpies by 0.06 eV per atom and volumes by 1.6% on average. Its competing phases and elements may have used any of our builds. Put on one zero, their energies agreed within 0.13 meV per atom in nine of ten, but about one magnetic run in fifty ended in another state."}, "notes": ["A learned potential took the relaxation's first steps, and DFT finished it. No distortion of lower symmetry was looked for, except any that an order of spins or orbitals brings, so the crystal may be unstable against one.", "The hull is built from a list of measured and predicted phases of these elements, in the same method. Most of those were relaxed by a learned potential and then loosely by DFT, which in a few left the potential's cell as it was.", "A label such as As1 counts that element's sites, in the structure's order.", "The formation energy is relative to bcc Li, bcc Ba, fcc Al and black As (not its usual form)."], "structure": {"cell": {"a": 13.433, "b": 4.198, "c": 10.174, "beta": 122.48}, "sites": [["Li", "4i", 0.1486, 0, 0.432], ["Ba", "4i", 0.3213, 0, 0.8544], ["Al", "4i", 0.468, 0, 0.3253], ["As", "4i", 0.054, 0, 0.8343], ["As", "4i", 0.3371, 0, 0.4238]], "relaxed_in": "r²SCAN", "before_relaxation": {"source": "a calculated one from the Alexandria database", "space_group": "C2/m", "cell": {"a": 13.516, "b": 4.238, "c": 10.246, "beta": 122.42}, "sites": [["Li", "4i", 0.1472, 0, 0.4307], ["Ba", "4i", 0.319, 0, 0.853], ["Al", "4i", 0.4675, 0, 0.3241], ["As", "4i", 0.0542, 0, 0.8361], ["As", "4i", 0.3368, 0, 0.4244]]}}, "values": {"formation_energy_eV_per_atom": -1.044, "energy_above_hull_meV_per_atom": 19, "cohesive_energy_eV_per_atom": 3.63, "band_gap_eV": 1.01, "gap_is_direct": false, "least_direct_gap_eV": 1.1, "density_g_per_cm3": 4.41, "volume_Å3_per_atom": 24.2, "magnetic_order": "none", "dimensions_of_bonding": 3, "is_polar": false, "nearest_neighbours_Å": {"Al–As": 2.45, "Li–As": 2.51, "Ba–As": 3.24}, "neighbours": {"Li": "4 As (2 at 2.51, 1 at 2.58 and 1 at 2.61 Å) and 2 Al at 2.94 Å [LiAs₄ tetrahedron, angles 105 to 117°]", "Ba": "7 As at 3.24 to 3.86 Å and 3 Li (1 at 3.63 and 2 at 3.79 Å) [1 more As at 4.50 Å]", "Al": "4 As (1 at 2.45, 1 at 2.49 and 2 at 2.57 Å) and 2 Li at 2.94 Å [AlAs₄ tetrahedron, angles 100 to 113°]", "As1": "2 Al at 2.57 Å, 1 Li at 2.61 Å and 5 Ba (2 at 3.40, 1 at 3.48 and 2 at 3.86 Å)", "As2": "2 Al at 2.45 and 2.49 Å, 3 Li (2 at 2.51 and 1 at 2.58 Å) and 2 Ba at 3.24 Å"}, "shortest_distances_of_other_pairs_Å": {"Li–Li": 3.11, "Al–Al": 3.18, "Ba–Al": 3.9}, "lowest_mixture_of_other_formulas": [{"formula": "Ba3Al3As5", "space_group": "R-3c", "share_of_atoms": 0.733, "formation_energy_eV_per_atom": -1.095, "structure_is_from": "the Materials Project"}, {"formula": "Li3As", "space_group": "P6_3/mmc", "share_of_atoms": 0.267, "formation_energy_eV_per_atom": -0.823, "structure_is_from": "the Materials Project"}], "energy_above_that_mixture_meV_per_atom": -22}, "notes_on_the_results": {"notes": ["Through its 4 As, Li shares edges with 2 Li, 3 Ba and 2 Al, and corners with 2 Li (Li–As–Li 114°), 5 Ba and 4 Al. Through its 7 As, Ba shares faces with 3 Ba, edges with 3 Li, 4 Ba and 4 Al, and corners with 5 Li, 4 Ba and 6 Al. Through its 4 As, Al shares edges with 2 Li, 4 Ba and 1 Al, and corners with 4 Li, 6 Ba and 2 Al (Al–As–Al 109°).", "The crystal lies 19 meV per atom above another structure of this formula, one from our own calculations in space group I-4m2. That structure has a formation energy of −1.062 eV per atom and 23.0 Å³ per atom, and is listed with 5 atoms in its primitive cell. On its own mesh of k-points, that structure's gap is 0.9 eV in r²SCAN (a full calculation, which looks between those k-points, may find it up to 1 eV narrower, or closed).", "No moments survive from a start with parallel spins.", "The band gap is indirect, from a point near k = (0.58, 0, −0.16) to the zone-boundary point k = (1, 0, 0). The least direct gap lies at a point near k = (0.77, 0, −0.13). Here k is in the reciprocal axes of the conventional cell.", "At its size, the gap in r²SCAN is typically 20 to 40% too narrow, by our tests, and can be under half the real one."]}, "run_times": {"relaxation_and_ground_state": ["The learned potential PET-MAD, first guess at the structure, which DFT may not use (10 atoms): 13 s on 4 vCPUs (AMD EPYC).", "r²SCAN single point, 2 runs (10 atoms): 20 s (180 k-points) and 24 s (48 k-points, spin-polarised) on 4 vCPUs (Intel Xeon).", "r²SCAN relaxation (10 atoms, 48 k-points, 5 steps): 19 s on 4 vCPUs (Intel Xeon).", "r²SCAN single point with band energies (10 atoms, 48 k-points, bands at 89 k-points): 5 s on 16 vCPUs (AMD EPYC).", "r²SCAN single point with band energies, 3 runs (10 atoms, 48 k-points): from 8 s (bands at 11 k-points) to 13 s (bands at 10 k-points) on 4 vCPUs (Intel Xeon), summing to 31 s.", "Together these used 8.5 vCPU-minutes."]}}